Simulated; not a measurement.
{"formula": "Eu2Co3O8", "space_group": "C2/m", "property": "Bader charges", "method": {"name": "r²SCAN+U (U = 2.3 eV on Co), with Bader's analysis of the density", "program": "our DFT code", "known_error": "In our tests on over 100 crystals, our DFT code's and VASP's mean charges of an element differed by 0.01 e in the median, and by about 0.3 e at most, in perchlorates, where our DFT code's match a calculation with all the electrons."}, "notes": ["Sites are numbered by element in the order of the structure's list, and are given only where an element's atoms differ by 0.05 e or more.", "A Bader charge is not an oxidation state: in a salt it's usually smaller, and in an alloy it also counts how the atoms share the space.", "Our own script averages the atoms' charges, and gives any maximum of the density on a bond between two like atoms of a non-metal or metalloid to those atoms.", "The remaining notes are on the crystal's structure and ground state.", "r²SCAN puts Eu's filled 4f levels too high, which narrows the gap of a compound of divalent Eu or closes it, and its volume can be 5% too small. It also binds trivalent Eu too weakly, by about 0.6 eV for each Eu atom beyond its usual error, in our test against measurement.", "Beside the open 4f shell of trivalent Ce, Eu or Yb, the gap in r²SCAN+U usually opens at the 4f levels, and was 4 to 8 times too narrow in our tests on five oxides.", "r²SCAN+U can choose the wrong magnetic order, or give one to a crystal that really has none."], "caution": "The crystal's structure or ground state is in some doubt; see the notes after the results.", "structure": {"cell": {"a": 10.901, "b": 5.83, "c": 4.959, "beta": 109.71}, "sites": [["Eu", "4i", 0.2788, 0, 0.8167], ["Co", "2a", 0, 0, 0], ["Co", "4h", 0, 0.2512, 0.5], ["O", "4i", 0.0956, 0, 0.4024], ["O", "4i", 0.3954, 0, 0.5389], ["O", "8j", 0.1011, 0.2192, 0.898]], "relaxed_in": "r²SCAN+U (U = 2.3 eV on Co)", "starting_structure": "a guess, made by putting other elements into another crystal's structure, and relaxing or resizing it with learned potentials"}, "values": {"mean_charges_e": {"Eu": 2.06, "Co": 1.58, "O": -1.11}, "charges_of_unlike_sites_e": {"Co1": 1.69, "Co2": 1.52}, "mean_basin_volumes_Å3": {"Eu": 15.9, "Co": 7.1, "O": 11.9}}, "ground_state": {"method": "r²SCAN+U", "program": "our DFT code", "energy_above_hull_meV_per_atom": 70, "magnetic_order": "antiferromagnetic", "kind_of_order_is_decided_in_this_method": false}, "notes_on_the_results": {"notes": ["The remaining notes are on the crystal's structure and ground state.", "Its Eu has a moment of about 6 μB, which marks it as trivalent, or nearly so. The real trivalent ion has no moment in its ground state, since its orbital moment, which is left out here, cancels its spin. r²SCAN+U also puts its one empty majority-spin 4f level at or just above the Fermi level, which closes any real gap or makes it far too narrow.", "The magnetic order is undecided, since the lowest states are too close to rank with confidence.", "The gap depends on the order: in r²SCAN+U and on the same k-points, another state, with a net moment of 13.0 μB per formula unit, has a gap that is 0.22 eV narrower."]}, "run_times": {"this_property": ["Our DFT code, r²SCAN+U single point with Bader charges (26 atoms, 162 k-points, spin-polarised): 4.3 min on 32 vCPUs (AMD EPYC)."]}}